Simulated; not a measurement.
{"formula": "Ba2YPtO6", "space_group": "Fm-3m", "property": "optical response and colour of a metal", "method": {"name": "r²SCAN", "program": "dft", "known_error": "In our tests on 21 metals, its reflectance near 633 nm missed the measured one by 4 percentage points in the median, but by 19 to 28 in copper, TiN and AuAl₂, and in an earlier test by 38 in VN."}, "notes": ["The spectrum is that of independent particles, without local fields or spin–orbit coupling. The free electrons' damping isn't calculated, but taken as 0.1 eV. The transitions between bands are smeared by 0.1 eV, and their lifetimes, which would smooth peaks and dips, are left out.", "A reflectance is a flat surface's at normal incidence, and the colour is that of its mirror reflection in daylight. They and ε are means over polarisations. The film is free-standing and has that mean ε, and the sunlight is AM1.5G. The sphere is far smaller than the wavelength, and a value for a range is a mean over photon energy. The dip is the lowest clear local minimum from 390 to 750 nm, and its place is only rough.", "These are the figures of the magnetic order that is given, and can change much with that order. The plasma energy and colour can be far off if the moments are false.", "The lowest plasmon is taken as the first energy at which ε₁ rises through zero with an ε₂ under 2, or under 5 if that zero is sharp. The strongest peak of energy loss can lie far higher.", "The remaining notes are on the crystal's structure and ground state.", "Without a U, r²SCAN can turn an insulating oxide or halide with moments into a metal.", "The magnetic orders were compared without spin–orbit coupling, which is strong on Pt, and can change which is lowest.", "r²SCAN can give a metal moments that are too large, or that the real one lacks, and can choose the wrong order."], "caution": "The crystal's structure or ground state is in some doubt; see the notes after the results.", "values": {"unscreened_plasma_energy_of_free_electrons_eV": 1.59, "lowest_plasmon_eV": 0.82, "interband_onset_eV": null, "width_of_clear_window_above_plasmon_eV": 0.6, "reflectance_percent": {"450 nm": 12, "550 nm": 11, "633 nm": 9, "650 nm": 10}, "permittivity_at_633_nm": {"ε1": 3.1, "ε2": 1.2}, "dip_in_reflectance": {"wavelength_nm": 620, "reflectance_percent": 9}, "interband_ε2": {"0.5 eV": 1.6, "0.75 eV": 0.38, "1 eV": 0.3, "1.25 eV": 0.51, "1.5 eV": 1.5, "2 eV": 0.99, "3 eV": 0.03, "5 eV": 4.2}, "colour_CIELAB": {"L*": 39, "a*": -2, "b*": -5, "C*": 6}, "sunlight_absorbed_by_an_opaque_piece_percent": 84, "daylight_through_a_10_nm_film_percent": 91, "absorption_of_a_small_sphere_in_water_um2_per_um3": {"400 to 700 nm": 2.7, "700 to 1350 nm": 3.3}, "mean_interband_ε2_from_800_to_2500_nm": 0.65}, "structure": {"cell": {"a": 8.365}, "sites": [["Ba", "8c", 0.25, 0.25, 0.25], ["Y", "4a", 0, 0, 0], ["Pt", "4b", 0.5, 0.5, 0.5], ["O", "24e", 0.2635, 0, 0]], "relaxed_in": "r²SCAN", "starting_structure": "a calculated one from the Alexandria database"}, "ground_state": {"method": "r²SCAN", "program": "dft", "energy_above_hull_meV_per_atom": 0, "magnetic_order": "ferromagnetic"}, "notes_on_the_results": {"notes": ["With the transitions between bands, the lowest plasmon lies at 0.82 eV, where the mean ε₁ rises through zero and ε₂, with the free electrons' part, is 0.78.", "Up to 8 eV, the mean ε₂ of the transitions between bands has local peaks of 2.5 at 1.7 eV, 5.5 at 5.2 eV and 7.0 at 7.4 eV. It is already over 1 at 0.3 eV, the lowest energy that is looked at, so no onset is given. But it falls under 1 higher up. Counting only energies below 5 eV, it stays there longest from 2.00 eV, and that stretch ends at 4.23 eV. It stays under 1 from the plasmon up to 1.42 eV, which is a clear window of 0.60 eV.", "Between 0.5 and 5 eV, a small sphere of it in water absorbs with its most prominent peak at 0.66 eV, where its cross-section for each volume is 47 μm² per μm³ and ε is −3.2 + 1.4i. The sphere's plasmon needs ε₁ near −3.5 and a small ε₂.", "The remaining notes are on the crystal's structure and ground state.", "The Pt ions lie on a symmetry axis and, by a rough count from the net moment, may have their d level partly filled. Uniform strains that split it led to no clearly lower state, but no run started from a Jahn–Teller distortion that alternates from ion to ion. So r²SCAN could have missed a gap that needs such a distortion, or an order of the orbitals or charges.", "Spin–orbit coupling takes the ground state's largest spin moment from 0.34 to 0.14 μB."]}, "run_times": {"this_property": ["r²SCAN single point with independent-particle optics (10 atoms, 1,024 k-points, 109 bands, k·p interpolation between the k-points, spin-polarised): 78 s on 4 vCPUs (AMD EPYC)."]}}